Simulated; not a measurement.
{"title": "A matched pair for the selective deposition of Rh: Rh(acac)₃, with aniline as the inhibitor, on Ru(0001) and on Si₃N₄", "precursor": "Rh(acac)₃ [tris(acetylacetonato)rhodium]", "inhibitor": "aniline", "co-reactant": "H₂ [hydrogen]", "series": ["Selective deposition: each precursor, after aniline, on two surfaces. The first is bare Ru(0001), and the second is amorphous Si₃N₄ with 4.3 NH₂ and 4.3 NH per nm²"], "method": "Plane-wave PAW DFT, on periodic slabs. Learned potentials quenched any glass and proposed the poses and paths, and r²SCAN+rVV10 refined the lowest, so it gives the structures, bond lengths and charges. The other functionals' energies are single points on those structures, with hybrids only where the slab has a gap. A lower pose or path may exist, and only a few sorts of first reaction were searched. On a layer those were up to three sorts at what is left of the surface, and one attack on the inhibitor.", "known_errors": "Such calculations failed our test of whether they predict a measured selectivity. A kinetic rule, which we fixed beforehand, turned their energies into a call of growth on one surface, on the other, or with no selectivity. It was right for 22 of 50 published cases (44%), where always saying “no selectivity” is right for 25. Of the 25 selective cases it got 6 and had 3 backwards, and it called 9 of the other 25 selective. Where all the functionals agreed it was right for 19 of 38. On 24 further cases it got 11, as does that same guess. This tests the slabs, the energies and that rule together, and says nothing of any one energy's accuracy. The simpler comparisons of rates that are given here weren't tested themselves, and neither they nor the methods' agreement should be read as a forecast of whether or where a film grows. Each surface is one small, ideal patch, which is taken to stay as it is. A rate is that of the most reactive site that was found, however scarce, so a face with few such sites can seem as reactive as one with many. Steps, grain boundaries, dirt, later reactions, the precursor's decomposition in the gas and the growth of nuclei are left out, so a ratio of first steps' rates isn't a film's selectivity. This method's transition states missed our check against measurements: r²SCAN+rVV10 put 18 of 19, mostly of small molecules on silicon and metals, lower against the gas than experiments do, and was off by 0.38 eV on average (76% of their mean size, or 3.7 decades in a rate at 250 °C), and rev-vdW-DF2 by 0.30 eV (59%). A second check judged r²SCAN+rVV10's mean errors by pass marks that we fixed beforehand. Its measurements are mostly of small molecules, and its desorptions mostly of weakly bound ones, near 200 K. The 55 free-energy barriers to desorption from metals were 22% off, mostly too high, which passes, but is no better than guessing one value for all (rev-vdW-DF2 was 30% off, mostly too low, and misses). Without Au and Ag r²SCAN+rVV10's error is 32%, which would miss. The 31 on bare oxides and graphite were 18% off, which passes (rev-vdW-DF2 was 29% off, and misses). The 20 prefactors of desorption were 1.5 decades off, mostly too high, which only just passes, but is no better than guessing one value for all. The 16 free-energy barriers to a first reaction on metals were 26% off, mostly too low, which misses (rev-vdW-DF2 was 26% off, mostly too low, and misses). The 14 free-energy barriers to a layer's decomposition on metals were 51% off, mostly too high, which misses, and is no better than guessing one value for all (rev-vdW-DF2 was 50% off, and misses). The worst was four times too high, in a perfect layer that left its fragments no free site, and 3 more layers gave no value. The 10 chances that a precursor reacts at a collision were 4.2 decades off, too high in 8, which misses, and is no better than guessing one value for all (rev-vdW-DF2 was 4.0 decades off, too high in 8, and misses). About half of those references are our estimates from the dose that saturates a face, whereas the calculation is for its best site. The 12 chances that H₂ or CH₄ reacts at a collision with a metal were 1.6 decades off, too high in 12, which passes (rev-vdW-DF2 was 1.0 decades off, too high in 10, and passes). The 43 full layers' densities were 27% off, which misses. On metals the outcome was right for 42 of 43 molecules that react on heating, and 18 of 27 that leave whole, which misses. Another 5 of its slowest cases hadn't ended. No rate was checked for a precursor of Mo, Ru or Hf, on a native oxide, or for any precursor on a layer. The Si₃N₄ slab isn't in its lowest form. The values here count from the slab as it was prepared, unless they say otherwise.", "definitions": "Energies are electronic ones, in eV, with no zero-point term. A binding energy, a top and a reaction energy count from the surface and the molecule apart, and are negative where they lie lower. A reaction's top is its highest saddle, or what stands in for one, and its products may lie higher still. Its barrier is that top above the whole molecule's bound state, as it's given. No barrier was searched between that state and the gas or a path's start, so the desorption barrier is taken as the binding's size. A reaction's values are those of the site where its path was followed, and its product may lie lower at another. A table of the fastest reaction's rates takes each method's own fastest at each temperature. But on a layer each reaction's way in from the gas was followed too, and gives the top where it's the harder step. A layer's loss counts from the intact layer, with any co-reactant apart. It's that of one of the better-held molecules, so a weaker one may go sooner, and the last ones later. A method that has no value for it is given r²SCAN+rVV10's in the fates. Those and the uptakes are a freshly dosed layer's, before any co-reactant. A star marks what is bound to the surface, and ·H a molecule or ligand that has taken up a hydrogen.", "rates": {"about": "Rates are by transition-state theory, from each named method's energies on r²SCAN+rVV10's structures, with a value for each temperature. The spread is the range of the methods' logarithms. rev-vdW-DF2 and optB88-vdW are close kin, so their agreement shows little. Gases are ideal, with their translation, rigid rotation, symmetry number and spin. Calculated vibrations are r²SCAN+rVV10's harmonic ones, of the whole molecule and of the surface's light atoms that it engages. A small imaginary one counts as real, and any under 50 cm⁻¹ is raised to that. Vibrations from the clean face are r²SCAN+rVV10's harmonic ones for the same sort of state without the inhibitor, so they leave out any entropy that crowding takes. Estimated vibrations come from a rule of ours, which turns a gas's rigid motions into soft vibrations and is fitted to calculated ones, so their prefactors are only typical ones. On 919 calculated states, most of them outside that fit, it misses the free energy's thermal part by 12% on average (about 13-fold in a rate at 280 °C), and by far more with bulky ligands, so it's shifted to match a like calculated state where there is one. Where a large freed ligand's level on a layer has only an estimate, that is corrected by its mean miss on the clean faces for which we calculated the vibrations. Every site is taken to cover 0.2 nm², to match the calculated one, to ignore its neighbours and to trap each molecule that strikes it while it's empty. Desorption follows from that by detailed balance. “At once” marks a constant over kT/h, about 10¹³ s⁻¹, where this theory fails and no spread is given. A reaction's rate is how fast an unreacted site is converted for good, if that were its only reaction. A product can fall back until its by-product leaves, or until a further step uses it up, which is assumed to take a second. Only the time that a site spends unreacted is counted, so a rate can exceed that step's. A layer's group that leaves as a molecule counts as lost only once it's in the gas. An H atom that splits off an arriving molecule on a metal is assumed not to return. The rate includes the wait for a molecule, so it can't exceed the collisions, and methods that all reach that limit may still differ on the barrier. Tunnelling, other conformers and a weakly bound molecule's free gliding are left out, so the spread isn't the whole error. These are single steps on an ideal face, and not rates of growth.", "celsius": [150, 250, 350], "pressures_Pa": {"precursor": 10, "inhibitor": 100, "co-reactant": 100}}, "surfaces": {"Ru(0001)": {"is": "bare Ru(0001)", "work_function_eV": {"r²SCAN+rVV10": 5.14}}, "Si₃N₄": {"is": "amorphous Si₃N₄ with 4.3 NH₂ and 4.3 NH per nm²", "note": "This is one patch of 1.2 nm² of one glass, whose sites differ from each other and from other patches'. Its top has tetrahedra that share an edge, which may be unusually reactive.", "slab's_band_edges_from_the_vacuum_eV": {"r²SCAN+rVV10": {"highest_filled": -4.53, "lowest_empty": -0.76}, "HSE06-D3(BJ)": {"highest_filled": -5.15, "lowest_empty": -0.75}}}}, "precursor_on_the_clean_surfaces": {"Ru(0001)": {"cell": "1.57 nm², 100 atoms before the gas, 3×3 k-points and 540 eV", "doubts": ["Some of these results are doubtful; see the notes after them."], "whole_molecule": {"held_by": "2 bonds between its Rh and the face's Ru, 4 bonds between its O and the face's Ru and 3 bonds between its C and the face's Ru", "shortest_distances_Å": {"its Rh to the face's Ru": 2.57, "its O to the face's Ru": 2.07, "its C to the face's Ru": 2.21}, "its_most_stretched_bond": "Rh–O, by 109%", "bader_charge_of_the_bound_molecule_e": -1.23, "binding_energy_eV": {"r²SCAN+rVV10": -4.52, "rev-vdW-DF2": -3.51, "optB88-vdW": -3.39, "spread": "1.13 eV (25%)"}, "vibrations": "calculated", "desorption": {"log10_prefactor_per_second_at_250_C": 22.6, "log10_rate_constant_per_second": {"r²SCAN+rVV10": [-33.1, -22.4, -15.2], "rev-vdW-DF2": [-21.1, -12.7, -7.1], "optB88-vdW": [-19.6, -11.5, -6.1], "spread": [13.5, 10.9, 9.1]}}}, "fastest_reaction_by_r²SCAN+rVV10_at_250_C": {"equation": "Rh(acac)₃ → C₁₅H₂₀O₆Rh* + H*, by C–H scission", "doubts": ["Some of these results are doubtful; see the notes after them."], "sort": "scission of one of its C–H bonds", "lengths_at_its_top_Å": {"C–H, parting": 1.42}, "bader_charge_of_the_gas's_atoms_at_its_end_e": -1.48, "vibrations": "calculated and estimated", "log10_prefactor_per_second_at_250_C": 12.9, "notes_on_the_results": {"doubts": ["By r²SCAN+rVV10 at 250 °C its H could return within a second, so its rate holds only if that H is carried off.", "Its reaction energy is that of a lower form of the product, to which no way was calculated."]}}, "other_reactions": [{"equation": "Rh(acac)₃ → Rh(acac)₂* + acac*", "doubts": ["Some of these results are doubtful; see the notes after them."], "notes_on_the_results": {"doubts": ["Its top is a constrained structure, and no saddle.", "At 250 °C its product mostly falls back.", "On its path the molecule comes near its periodic image, so the values include that contact."]}}], "notes_on_the_results": {"doubts": ["The bound molecule comes within 2.8 Å of its periodic image, so its energy includes that contact.", "The bound molecule has a bond far longer than in the gas (Rh–O, by 109%), so it's only loosely called whole. Its binding, and the barriers that count from it, are those of a molecule that has already opened or partly come apart."]}}, "Si₃N₄": {"cell": "2.33 nm², 210 atoms before the gas, 1×1 k-points and 540 eV", "whole_molecule": {"held_by": "1 hydrogen bond between its O and the face's H", "shortest_distances_Å": {"its O to the face's H": 2.22}, "bader_charge_of_the_bound_molecule_e": -0.02, "binding_energy_eV": {"r²SCAN+rVV10": -1.1, "rev-vdW-DF2": -0.93, "optB88-vdW": -1.24, "HSE06-D3(BJ)": -1.22, "ωB97M-V": -1.19, "spread": "0.31 eV (28%)"}, "vibrations": "calculated", "desorption": {"log10_prefactor_per_second_at_250_C": 19.3, "log10_rate_constant_per_second": {"r²SCAN+rVV10": [7.5, 9.8, 11.3], "rev-vdW-DF2": [9.6, 11.5, 12.7], "optB88-vdW": [5.8, 8.4, 10.1], "HSE06-D3(BJ)": [6.0, 8.6, 10.3], "ωB97M-V": [6.4, 8.9, 10.6], "spread": [3.8, 3.1, 2.6]}}}, "fastest_reaction_by_r²SCAN+rVV10_at_250_C": {"equation": "N–H* + Rh(acac)₃ → N–Rh(acac)₂* + Hacac", "sort": "exchange of its acac with the face's N–H", "lengths_at_its_top_Å": {"N–H, parting": 1.01, "H–O, forming": 3.1, "Rh–N, forming": 2.79}, "reaction_energy_with_the_by_product_in_the_gas_eV": {"r²SCAN+rVV10": 1.22, "rev-vdW-DF2": 1.09, "optB88-vdW": 0.91, "HSE06-D3(BJ)": 0.97, "ωB97M-V": 1.15, "spread": "0.31 eV (25%)"}, "desorption_barrier_of_the_by_product_eV": {"r²SCAN+rVV10": 1.35, "rev-vdW-DF2": 1.12, "optB88-vdW": 1.31, "HSE06-D3(BJ)": 1.26, "ωB97M-V": 1.46, "spread": "0.34 eV (25%)"}, "vibrations": "calculated", "log10_prefactor_per_second_at_250_C": 12.3, "notes_on_the_results": {"doubts": ["A path with a saddle 0.23 eV lower was passed over, for its poorer product or its other stages."]}}}}, "inhibitor_on_the_clean_surfaces": {"Ru(0001)": {"cell": "1.01 nm², 64 atoms before the gas, 3×3 k-points and 510 eV", "whole_molecule": {"held_by": "3 bonds between its C and the face's Ru and 1 bond between its N and the face's Ru", "shortest_distances_Å": {"its C to the face's Ru": 2.15, "its N to the face's Ru": 2.21}, "its_most_stretched_bond": "C–C, by 4%", "bader_charge_of_the_bound_molecule_e": -0.29, "binding_energy_eV": {"r²SCAN+rVV10": -3.48, "rev-vdW-DF2": -3.03, "optB88-vdW": -2.75, "spread": "0.73 eV (21%)"}, "vibrations": "calculated", "desorption": {"log10_prefactor_per_second_at_250_C": 19.0, "log10_rate_constant_per_second": {"r²SCAN+rVV10": [-22.2, -14.3, -8.9], "rev-vdW-DF2": [-16.8, -10.0, -5.3], "optB88-vdW": [-13.5, -7.2, -3.0], "spread": [8.7, 7.1, 5.9]}}}, "fastest_reaction_by_r²SCAN+rVV10_at_250_C": {"equation": "aniline → NHPh* + H*, by N–H scission", "doubts": ["Some of these results are doubtful; see the notes after them."], "sort": "scission of its N–H bond", "lengths_at_its_top_Å": {"N–H, parting": 1.45}, "bader_charge_of_the_gas's_atoms_at_its_end_e": -1.01, "barrier_eV": {"r²SCAN+rVV10": 0.95, "rev-vdW-DF2": 0.91, "optB88-vdW": 0.94, "spread": "0.04 eV (4%)"}, "top_eV": {"r²SCAN+rVV10": -2.53, "rev-vdW-DF2": -2.12, "optB88-vdW": -1.8, "spread": "0.73 eV (29%)"}, "vibrations": "calculated and estimated", "log10_prefactor_per_second_at_250_C": 13.3, "notes_on_the_results": {"doubts": ["By r²SCAN+rVV10 at 250 °C its H could return within a second, so its rate holds only if that H is carried off.", "Its reaction energy is that of a lower form of the product, to which no way was calculated."]}}, "log10_rate_of_the_fastest_reaction_per_site_per_second": {"r²SCAN+rVV10": [4.1, 5.3, 5.3], "rev-vdW-DF2": [4.6, 5.3, 5.3], "optB88-vdW": [4.2, 5.3, 5.3], "spread": [0.5, 0.0, 0.0]}, "other_reactions": [{"equation": "aniline → C₆H₆N* + H*, by C–H scission", "r²SCAN+rVV10": {"top_eV": -2.55}}]}, "Si₃N₄": {"cell": "1.16 nm², 105 atoms before the gas, 1×1 k-points and 510 eV", "whole_molecule": {"held_by": "1 hydrogen bond between its H and the face's N", "shortest_distances_Å": {"its H to the face's N": 2.11}, "bader_charge_of_the_bound_molecule_e": -0.02, "binding_energy_eV": {"r²SCAN+rVV10": -0.89, "rev-vdW-DF2": -0.82, "optB88-vdW": -0.97, "HSE06-D3(BJ)": -0.98, "ωB97M-V": -0.91, "spread": "0.16 eV (18%)"}, "vibrations": "calculated", "desorption": {"log10_prefactor_per_second_at_250_C": 17.1, "log10_rate_constant_per_second": {"r²SCAN+rVV10": [7.8, 9.6, 10.8], "rev-vdW-DF2": [8.7, 10.3, 11.4], "optB88-vdW": [6.8, 8.8, 10.1], "HSE06-D3(BJ)": [6.8, 8.8, 10.1], "ωB97M-V": [7.6, 9.4, 10.7], "spread": [1.9, 1.5, 1.3]}}}, "fastest_reaction_by_r²SCAN+rVV10_at_250_C": {"equation": "aniline → NHPh* + H*, by N–H scission, opening one of the face's Si–N bonds", "sort": "scission of its N–H bond", "lengths_at_its_top_Å": {"N–H, parting": 1.36, "N–Si, parting": 1.89, "H–N, forming": 1.26, "N–Si, forming": 2.05}, "bader_charge_of_the_gas's_atoms_at_its_end_e": -0.46, "barrier_eV": {"r²SCAN+rVV10": 1.58, "rev-vdW-DF2": 1.53, "optB88-vdW": 1.59, "HSE06-D3(BJ)": 1.59, "ωB97M-V": 1.71, "spread": "0.18 eV (11%)"}, "top_eV": {"r²SCAN+rVV10": 0.69, "rev-vdW-DF2": 0.71, "optB88-vdW": 0.62, "HSE06-D3(BJ)": 0.61, "ωB97M-V": 0.8, "spread": "0.19 eV (28%)"}, "vibrations": "calculated", "log10_prefactor_per_second_at_250_C": 11.9}, "log10_rate_of_the_fastest_reaction_per_site_per_second": {"r²SCAN+rVV10": [-8.0, -6.9, -7.6], "rev-vdW-DF2": [-8.3, -7.6, -8.0], "optB88-vdW": [-7.1, -6.1, -6.9], "HSE06-D3(BJ)": [-7.1, -6.0, -6.8], "ωB97M-V": [-9.3, -7.6, -7.5], "spread": [2.2, 1.6, 1.2]}, "other_reactions": [{"equation": "NH₂* + aniline → NHPh* + NH₃", "r²SCAN+rVV10": {"top_eV": 0.96, "reaction_energy_with_the_by_product_in_the_gas_eV": -0.27}}]}}, "inhibitor_layers": {"Ru(0001)": {"form": "a layer of C₆H₆N from aniline, held by N–Ru and C–Ru bonds (aniline → C₆H₆N* + ½ H₂)", "molecules_in_the_cell": 3, "molecules_per_nm2": 1.9, "height_Å": 2.6, "bonds_to_the_face": {"N–Ru": {"for_each_molecule": 1.0, "mean_Å": 2.14}, "C–Ru": {"for_each_molecule": 4.7, "mean_Å": 2.28}}, "share_of_the_face_hidden_from_above": 0.74, "widest_opening_from_above_Å": 3.6, "widest_opening_with_one_missing_Å": 6.8, "energy_of_adding_the_first_eV": {"r²SCAN+rVV10": -2.85, "rev-vdW-DF2": -2.47, "optB88-vdW": -2.26, "spread": "0.59 eV (21%)"}, "loss_by_H₂": {"equation": "C₆H₆N* + H₂ → aniline + H*", "doubts": ["Some of these results are doubtful; see the notes after them."], "top_eV": {"rev-vdW-DF2": -0.07, "optB88-vdW": 0.04}, "note": "In r²SCAN+rVV10 its top is crossed far faster than this, and the rate is set by the escape of what leaves.", "reaction_energy_with_the_by_product_adsorbed_eV": {"rev-vdW-DF2": -0.86, "optB88-vdW": -0.77}, "reaction_energy_with_the_by_product_in_the_gas_eV": {"r²SCAN+rVV10": 1.84, "rev-vdW-DF2": 1.58, "optB88-vdW": 1.45, "spread": "0.39 eV (21%)"}, "vibrations": "calculated", "log10_rate_per_molecule_per_second": {"r²SCAN+rVV10": [-14.5, -9.3, -6.3], "rev-vdW-DF2": [-10.7, -6.8, -4.2], "optB88-vdW": [-9.2, -5.6, -3.2], "spread": [5.3, 3.7, 3.1]}, "notes_on_the_results": {"doubts": ["The layer is crowded, in that its weakest molecule gains 0.5 eV less than a lone one in r²SCAN+rVV10. Any one molecule's loss can relieve that, so a fast loss may only thin the layer."]}}}, "Si₃N₄": {"no_layer": "No layer was built, since by r²SCAN+rVV10 the whole molecule leaves within a second even at 100 °C, and no reaction that was found would leave a lasting product within an hour at 1 kPa and up to 400 °C."}}, "precursor_on_a_full_layer": {"Ru(0001)": {"cell": "1.57 nm², with 139 atoms in the slab and its layer, 2×2 k-points and a cutoff of 540 eV", "whole_molecule": {"held_by": "no bond or hydrogen bond, going by distances", "shortest_distances_Å": {"its H to the face's Ru": 2.6}, "height_of_its_Rh_above_the_undisturbed_layer's_highest_heavy_atom_Å": 3.9, "bader_charge_of_the_bound_molecule_e": -0.06, "binding_energy_eV": {"r²SCAN+rVV10": -1.03, "rev-vdW-DF2": -0.83, "optB88-vdW": -1.17, "spread": "0.34 eV (33%)"}, "vibrations": "estimated", "desorption": {"log10_prefactor_per_second_at_250_C": 18.8, "log10_rate_constant_per_second": {"r²SCAN+rVV10": [7.9, 10.0, 11.4], "rev-vdW-DF2": [10.3, 11.9, 13.0], "optB88-vdW": [6.2, 8.6, 10.2], "spread": [4.1, 3.3, 2.8]}}}, "fastest_reaction_by_r²SCAN+rVV10_at_250_C": {"equation": "Rh(acac)₃ → C₁₅H₂₀O₆Rh* + H*, by C–H scission", "doubts": ["Some of these results are doubtful; see the notes after them."], "sort": "scission of one of its C–H bonds", "lengths_at_its_top_Å": {"C–H, parting": 1.32}, "barrier_eV": {"r²SCAN+rVV10": 0.59, "rev-vdW-DF2": 0.78, "optB88-vdW": 0.98, "spread": "0.39 eV (66%)"}, "top_eV": {"r²SCAN+rVV10": -0.44, "rev-vdW-DF2": -0.04, "optB88-vdW": -0.19, "spread": "0.40 eV (91%)"}, "reaction_energy_eV": {"r²SCAN+rVV10": -1.2, "rev-vdW-DF2": -0.77, "optB88-vdW": -0.92, "spread": "0.43 eV (36%)"}, "vibrations": "from the clean face and estimated", "log10_prefactor_per_second_at_250_C": 9.1, "notes_on_the_results": {"doubts": ["By r²SCAN+rVV10 at 250 °C its H could return within a second, so its rate holds only if that H is carried off."]}}, "log10_rate_of_the_fastest_reaction_per_site_per_second": {"r²SCAN+rVV10": [2.1, 0.6, -0.4], "rev-vdW-DF2": [-2.6, -3.2, -3.6], "optB88-vdW": [-0.8, -1.8, -2.4], "spread": [4.7, 3.8, 3.2]}, "other_reactions": [{"equation": "Rh(acac)₃ → Rh(acac)₂* + acac*", "r²SCAN+rVV10": {"top_eV": 1.21, "reaction_energy_eV": -0.35}}, {"equation": "[C₆H₅N]H* + Rh(acac)₃ → [C₆H₅N]Rh(acac)₂* + Hacac, where the inhibitor's group is in square brackets", "r²SCAN+rVV10": {"top_eV": 0.49, "reaction_energy_with_the_by_product_in_the_gas_eV": 0.75}}]}}, "precursor_on_a_layer_with_one_molecule_missing": {"Ru(0001)": {"cell": "1.57 nm², with 126 atoms in the slab and its layer, 2×2 k-points and a cutoff of 540 eV", "not_searched": ["No further reaction was searched, since in the learned potential the precursor reacts freely with the face itself."], "whole_molecule": {"held_by": "bonding of its C to the face's Ru and bonding of its O to the face's Ru", "shortest_distances_Å": {"its O to the face's Ru": 2.14, "its C to the face's Ru": 2.13}, "height_of_its_Rh_above_the_undisturbed_layer's_highest_heavy_atom_Å": 1.3, "bader_charge_of_the_bound_molecule_e": -0.99, "binding_energy_eV": {"r²SCAN+rVV10": -1.89, "rev-vdW-DF2": -1.26, "optB88-vdW": -1.46, "spread": "0.63 eV (33%)"}, "vibrations": "estimated", "desorption": {"log10_prefactor_per_second_at_250_C": 22.8, "log10_rate_constant_per_second": {"r²SCAN+rVV10": [-2.1, 2.7, 5.9], "rev-vdW-DF2": [5.4, 8.8, 11.0], "optB88-vdW": [3.0, 6.8, 9.3], "spread": [7.5, 6.1, 5.1]}}}, "fastest_reaction_by_r²SCAN+rVV10_at_250_C": {"equation": "Rh(acac)₃ → C₁₅H₂₀O₆Rh* + H*, by C–H scission", "doubts": ["Some of these results are doubtful; see the notes after them."], "sort": "scission of one of its C–H bonds", "lengths_at_its_top_Å": {"C–H, parting": 1.43}, "barrier_eV": {"r²SCAN+rVV10": 0.26, "rev-vdW-DF2": 0.27, "optB88-vdW": 0.38, "spread": "0.12 eV (46%)"}, "top_eV": {"r²SCAN+rVV10": -1.62, "rev-vdW-DF2": -0.99, "optB88-vdW": -1.08, "spread": "0.63 eV (39%)"}, "reaction_energy_eV": {"r²SCAN+rVV10": -2.2, "rev-vdW-DF2": -1.51, "optB88-vdW": -1.62, "spread": "0.69 eV (31%)"}, "vibrations": "from the clean face and estimated", "log10_prefactor_per_second_at_250_C": 13.1, "notes_on_the_results": {"doubts": ["By r²SCAN+rVV10 at 250 °C its H could return within a second, so its rate holds only if that H is carried off."]}}, "log10_rate_of_the_fastest_reaction_per_site_per_second": {"r²SCAN+rVV10": [4.1, 4.1, 4.0], "rev-vdW-DF2": [4.1, 4.1, 3.7], "optB88-vdW": [4.1, 4.1, 4.0], "spread": [0.0, 0.0, 0.3]}}}, "comparison": {"about": "These are calculated steps on ideal slabs, and no forecast of whether or where a film grows, even where the methods agree. A rule that we built on such steps called 22 of 50 published cases of selective deposition rightly (44%), where always saying “no selectivity” gets 25. What follows comes from the same states as the rates above. The precursor's uptake is how often an empty site gains it for at least a second. Where the bound molecule stays that long, every collision is assumed to count, less any that a calculated saddle before that state turns back. Otherwise it's the collisions times the chance of its likeliest reaction that leaves its central atom there. It has a range where a product can fall back or carry that atom off, or where the whole molecule, if it ignored its neighbours, would fill most sites but leaves within a second, as the further step that uses that state up takes a second or no time. Where r²SCAN+rVV10 has a by-product leave within that second, its calculated exit is the further step, and gives no range. By our own criterion the inhibitor stays where a lone molecule takes the layer's form within 100 s at 100 Pa, and then can't return to the gas within a second. A form that loses an H to a metal, or an acidic one to a bare metallic nitride's N or a metal's adsorbed O (whose hop to the metal is assumed), stays instead unless it's over 0.2 eV uphill in free energy, with that H adsorbed or gone as H₂ at 0.1 Pa, and always where we lack the H's energy. The layer is then taken to be complete, unless heat removes one of its molecules, or takes one over the top of a scission on a metal (other than a β hydrogen's), within a second, which may only thin it, and the precursor then has no rate. Nor has it where a form that wouldn't last crosses such a top, or loses one of two fragments other than H, sooner than it returns to the gas. Otherwise, where no form stays the surface is taken to be clean, though a few molecules may still break there, and where only another form does, whose layer wasn't calculated, the precursor has no rate. A layer is full by our own cut-off on what a further molecule gains, and a missing molecule's site is as it was before the inhibitor came. Further bonds, cross-links and reactions of a molecule's leftover ligands are left out, and only a few sorts of loss were searched. A form that has given off a by-product is assumed not to return, though on a hydroxylated oxide it might, by taking a neighbouring OH's proton.", "the_inhibitor's_fate": {"Ru(0001)": {"note": "These leave out its decomposition, which has no calculated rate.", "r²SCAN+rVV10": ["stays unless it decomposes", "stays unless it decomposes", "stays unless it decomposes"], "rev-vdW-DF2": ["stays unless it decomposes", "stays unless it decomposes", "stays unless it decomposes"], "optB88-vdW": ["stays unless it decomposes", "stays unless it decomposes", "stays unless it decomposes"]}, "Si₃N₄": {"r²SCAN+rVV10": ["reacts too slowly to stay", "reacts too slowly to stay", "reacts too slowly to stay"], "rev-vdW-DF2": ["reacts too slowly to stay", "reacts too slowly to stay", "reacts too slowly to stay"], "optB88-vdW": ["reacts too slowly to stay", "reacts too slowly to stay", "reacts too slowly to stay"], "HSE06-D3(BJ)": ["reacts too slowly to stay", "reacts too slowly to stay", "reacts too slowly to stay"], "ωB97M-V": ["reacts too slowly to stay", "reacts too slowly to stay", "reacts too slowly to stay"]}}, "log10_of_the_precursor's_uptake_on_Ru(0001)_over_that_on_Si₃N₄": {"without the inhibitor": {"r²SCAN+rVV10": [15.3, 13.4, 12.3], "rev-vdW-DF2": [15.8, 14.1, 13.0], "optB88-vdW": [11.8, 10.7, 10.1], "spread": [4.0, 3.4, 2.9]}}, "at_250_C": {"the inhibitor": "By r²SCAN+rVV10, on Ru(0001) the inhibitor stays unless it decomposes, and on Si₃N₄ it reacts too slowly to stay. On Ru(0001) one more molecule would still lower the free energy, by about 0.2 eV, so a real layer may be denser, and may block better. On Ru(0001) no rate is given for the layer's loss by heat.", "without the inhibitor": "By r²SCAN+rVV10, on Ru(0001) the precursor binds by 4.5 eV and stays, and is assumed to be taken up at every collision, which is an upper limit, as any barrier on its way in is left out. On Ru(0001) its bound state already has a bond far longer than in the gas, and so is partly reacted. On Si₃N₄ the precursor is taken up by reacting (N–H* + Rh(acac)₃ → N–Rh(acac)₂* + Hacac), at about 10^-9 s⁻¹. On Si₃N₄ that reaction may have an easier way than the one that is given, so the rate may be too low. Its calculated uptake is at least tenfold faster on Ru(0001) by all 3 methods."}}, "run_times": {"about": "Measured hours of all the calculations that this pair draws on, most of which other records share. A card is a GPU.", "programs": ["dft", "dft", "PET-MAD-S 1.6.0", "dft-python", "simple-dftd3 1.7"], "r²SCAN+rVV10": {"core_hours": 2783.93}, "rev-vdW-DF2": {"core_hours": 273.74}, "optB88-vdW": {"core_hours": 248.48}, "HSE06-D3(BJ)": {"core_hours": 20.68, "card_hours": 0.05}, "ωB97M-V": {"core_hours": 118.02, "card_hours": 0.1}, "searches, and other runs": {"core_hours": 648.15, "card_hours": 0.31}}}